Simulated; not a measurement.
{"formula": "Ca4NiZn3", "space_group": "Pmm2", "property": "optical response and colour of a metal", "method": {"name": "r²SCAN", "program": "dft", "known_error": "In our tests on 21 metals, its reflectance near 633 nm missed the measured one by 4 percentage points in the median, but by 19 to 28 in copper, TiN and AuAl₂, and in an earlier test by 38 in VN."}, "notes": ["The spectrum is that of independent particles, without local fields or spin–orbit coupling. The free electrons' damping isn't calculated, but taken as 0.1 eV. The transitions between bands are smeared by 0.1 eV, and their lifetimes, which would smooth peaks and dips, are left out.", "A reflectance is a flat surface's at normal incidence, and the colour is that of its mirror reflection in daylight. They and ε are means over polarisations. The film is free-standing and has that mean ε, and the sunlight is AM1.5G. The sphere is far smaller than the wavelength, and a value for a range is a mean over photon energy.", "The lowest plasmon is taken as the first energy at which ε₁ rises through zero with an ε₂ under 2, or under 5 if that zero is sharp. The strongest peak of energy loss can lie far higher."], "structure": {"cell": {"a": 4.256, "b": 4.258, "c": 11.036}, "sites": [["Ca", "1a", 0, 0, 0], ["Ca", "1b", 0, 0.5, 0.3034], ["Ca", "1c", 0.5, 0, 0.5235], ["Ca", "1d", 0.5, 0.5, 0.7964], ["Ni", "1a", 0, 0, 0.7067], ["Zn", "1b", 0, 0.5, 0.604], ["Zn", "1c", 0.5, 0, 0.2187], ["Zn", "1d", 0.5, 0.5, 0.0915]], "relaxed_in": "r²SCAN", "starting_structure": "a calculated one from the Alexandria database"}, "values": {"unscreened_plasma_energy_of_free_electrons_eV": 4.09, "least_unscreened_plasma_energy_over_polarisations_eV": 2.93, "polarisation_of_plasmon_and_onset": "along b", "lowest_plasmon_eV": 4.46, "interband_onset_eV": null, "width_of_clear_window_above_plasmon_eV": 0.0, "reflectance_percent": {"450 nm": 59, "550 nm": 66, "633 nm": 67, "650 nm": 67}, "permittivity_at_633_nm": {"ε1": -9.3, "ε2": 10}, "interband_ε2": {"0.5 eV": 78, "0.75 eV": 39, "1 eV": 25, "1.25 eV": 17, "1.5 eV": 14, "2 eV": 9.8, "3 eV": 4.8, "5 eV": 2.9}, "plasmonic_quality_−ε1/ε2_at_633_nm": 0.91, "colour_CIELAB": {"L*": 84, "a*": 0, "b*": 5, "C*": 5}, "sunlight_absorbed_by_an_opaque_piece_percent": 30, "daylight_through_a_10_nm_film_percent": 41, "width_of_hyperbolic_range_eV": 0.0, "absorption_of_a_small_sphere_in_water_um2_per_um3": {"400 to 700 nm": 32, "700 to 1350 nm": 5.5}, "mean_interband_ε2_from_800_to_2500_nm": 30}, "ground_state": {"method": "r²SCAN", "program": "dft", "energy_above_hull_meV_per_atom": 17, "magnetic_order": "none"}, "notes_on_the_results": {"notes": ["The DFT code found the electrons' ground state again for the spectrum, with its own PAW datasets, at the structure that an earlier build had relaxed. The spectrum's ε₁ includes, at each photon energy, the part from the empty bands above those that are summed, and from the atoms' cores where their datasets allow that.", "The free electrons' plasma energy is 4.09 eV (4.0 along a, 5.1 along b and 2.9 along c). The plasmon is given for light polarised along b, where the crystal conducts best. With the transitions between bands, the lowest plasmon lies at 4.46 eV, where that polarisation's ε₁ rises through zero and ε₂, with the free electrons' part, is 1.9. By axis, the lowest plasmons are: none under 8 eV (a zero at 4.22 eV is too damped) along a, 4.46 eV along b and none under 8 eV (a zero at 5.12 eV is too damped) along c.", "Up to 8 eV, the mean ε₂ of the transitions between bands has a local peak of 3.4 at 5.9 eV. For light polarised along b, the ε₂ of the transitions between bands is already over 1 at 0.3 eV, the lowest energy that is looked at, so no onset is given. It is over 1 at the plasmon, so no clear window, in which it would stay under 1, opens there.", "At 633 nm, by axis, ε is −7.7 + 9.3i along a, −13 + 8.2i along b and −7.7 + 13i along c. Depending on the polarisation, it reflects 63% along a, 76% along b and 61% along c, a contrast of 14 points by the unrounded values.", "Between 0.5 and 5 eV, a small sphere of it in water absorbs with its most prominent peak at 3.67 eV, where its cross-section for each volume is 158 μm² per μm³ and ε is −3.2 + 1.5i for the polarisation that absorbs most. The sphere's plasmon needs ε₁ near −3.5 and a small ε₂.", "From 4.23 eV to 5.85 eV, ε₁ is negative for one polarisation and positive for another, and that is the widest of several such stretches. But to count as hyperbolic it has to be larger in size than ε₂ in both, and no such range is 0.05 eV wide. Within that stretch it comes nearest at 4.64 eV, where ε is 1.0 + 3.0i along a, 0.07 + 2.5i along b and −1.1 + 2.6i along c."]}, "run_times": {"this_property": ["r²SCAN single point with independent-particle optics (8 atoms, 294 k-points, 83 empty bands, k·p interpolation between 147 of the k-points): 53 s on 16 vCPUs (Intel Xeon)."]}}